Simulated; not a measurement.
{"formula": "ScZrFe2", "space_group": "P4/mmm", "property": "relaxed structure and formation energy", "method": {"name": "r²SCAN", "program": "dft", "known_error": "On magnetic metals in our tests, it missed measured formation enthalpies by 0.08 eV per atom and volumes by 2% on average. Its competing phases and elements may have used any of our builds. Put on one zero, their energies agreed within 0.13 meV per atom in nine of ten, but about one magnetic run in fifty ended in another state."}, "notes": ["A learned potential took the relaxation's first steps, and DFT finished it. No distortion of lower symmetry was looked for, except any that an order of spins or orbitals brings, so the crystal may be unstable against one.", "The hull is built from a list of measured and predicted phases of these elements, in the same method. Most of those were relaxed by a learned potential and then loosely by DFT, which in a few left the potential's cell as it was.", "In our tests the cohesive energies of 22 transition metals missed by 0.4 eV per atom on average, and a compound carries its elements' errors in proportion.", "The states at the Fermi level are averaged over about 0.1 eV.", "The formation energy is relative to hcp Sc (ferromagnetic in r²SCAN, unlike the real metal; the moments lower that metal by about 40 meV per Sc atom), ω-Zr (lower in r²SCAN than its usual form) and ferromagnetic bcc Fe.", "r²SCAN puts the magnetic metals Cr, Fe and Co too low in energy beside many of their compounds, so one that has been made can seem unstable, most of all where that element is among its competing phases. In our tests, the formation energies of CoSb, Co₂P, Zr₂Co, HfCo₂, FeGe, FeSi and Cr₃Si lay about 0.1 to 0.2 eV per atom above measured ones, but those of Pt's alloys with Cr or Fe (CrPt₃, FePt, FePt₃ and Fe₃Pt) lay about as far below.", "r²SCAN can give a metal moments that are too large, or that the real one lacks, and can choose the wrong order."], "caution": "Some of these results are doubtful; see the notes after them.", "values": {"formation_energy_eV_per_atom": 0.042, "energy_above_hull_meV_per_atom": 203, "cohesive_energy_eV_per_atom": 4.72, "band_gap_eV": 0.0, "states_at_fermi_level_per_eV_per_atom": 1.13, "unenhanced_sommerfeld_coefficient_mJ_per_K2_per_mol_of_atoms": 2.65, "density_g_per_cm3": 6.03, "volume_Å3_per_atom": 17.07, "magnetic_order": "ferrimagnetic", "kind_of_order_is_decided_in_this_method": false, "net_moment_μB_per_formula_unit": 2.69, "dimensions_of_bonding": 3, "is_polar": false, "nearest_neighbours_Å": {"Zr–Fe": 2.75, "Sc–Fe": 2.88}, "neighbours": {"Sc": "8 Fe at 2.88 Å, 2 Zr at 3.16 Å and 4 Sc at 3.29 Å", "Zr": "8 Fe at 2.75 Å, 2 Sc at 3.16 Å and 4 Zr at 3.29 Å", "Fe": "4 Zr at 2.75 Å, 4 Sc at 2.88 Å and 6 Fe (1 at 2.93, 4 at 3.29 and 1 at 3.38 Å)"}, "lowest_mixture_of_other_formulas": [{"formula": "ScZrFe4", "space_group": "F-43m", "share_of_atoms": 0.75, "formation_energy_eV_per_atom": -0.211, "structure_is_from": "the Materials Project"}, {"formula": "ScZr8", "space_group": "P6/mmm", "share_of_atoms": 0.141, "formation_energy_eV_per_atom": -0.02, "structure_is_by_analogy": true}, {"formula": "Sc", "share_of_atoms": 0.109}], "energy_above_that_mixture_meV_per_atom": 203}, "structure": {"cell": {"a": 3.287, "c": 6.318}, "sites": [["Sc", "1a", 0, 0, 0], ["Zr", "1b", 0, 0, 0.5], ["Fe", "2h", 0.5, 0.5, 0.2678]], "relaxed_in": "r²SCAN", "before_relaxation": {"source": "a calculated one from the Alexandria database", "space_group": "P4/mmm", "cell": {"a": 3.151, "c": 6.285}, "sites": [["Sc", "1a", 0, 0, 0], ["Zr", "1b", 0, 0, 0.5], ["Fe", "2h", 0.5, 0.5, 0.2555]]}}, "notes_on_the_results": {"notes": ["Another structure of this formula, one built by analogy with a form of ScZrCo₂, in space group Fm-3m, lies 2 meV per atom above the crystal, which counts as a tie, and its volume is about 4% smaller.", "The magnetic order is undecided, since the lowest states are too close to rank with confidence."]}, "run_times": {"relaxation_and_ground_state": ["The learned potential PET-OMat, first guess at the structure, which DFT may not use (4 atoms): 8 s on 4 vCPUs (Intel Xeon).", "r²SCAN single point, 4 runs (spin-polarised): from 12 s (4 atoms, 150 k-points) to 42 s (8 atoms, 400 k-points, light settings) on 4 vCPUs (Intel Xeon), summing to 92 s.", "r²SCAN relaxation, 3 runs (4 atoms): from 23 s (512 k-points, 6 steps) to 53 s (512 k-points, spin-polarised, 6 steps) on 4 vCPUs (Intel Xeon), summing to 1.8 min.", "r²SCAN relaxation, 7 runs (spin-polarised): from 12 s (8 atoms, 256 k-points, 5 steps) to 31 s (8 atoms, 256 k-points, 8 steps) on 16 vCPUs (Intel Xeon), summing to 2.2 min.", "r²SCAN single point, 14 runs: from 7 s (4 atoms, 648 k-points, light settings) to 58 s (8 atoms, 360 k-points, spin-polarised, light settings) on 4 vCPUs (Intel Xeon), summing to 6.1 min.", "r²SCAN single point, 2 runs (8 atoms, 1,536 k-points, spin-polarised): 32 to 52 s each on 16 vCPUs (Intel Xeon).", "r²SCAN single point with band energies (4 atoms, 3,072 k-points, bands at 277 k-points, spin-polarised): 12 s on 16 vCPUs (Intel Xeon).", "Together these used 1.7 vCPU-hours."]}}